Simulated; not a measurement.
{"formula": "La2CF", "space_group": "R-3m", "property": "electric field gradients and quadrupole couplings", "method": {"name": "r²SCAN", "program": "dft", "known_error": "In our tests on 74 crystals, 83 quadrupole couplings of various elements lay typically 10% from the measured ones, and within 25% four times in five, though small ones can be far off."}, "notes": ["The gradients are for atoms at rest. Vzz is the tensor's principal value of largest size. A coupling is the size of eQVzz/h, for the isotope's tabulated quadrupole moment Q (Stone, IAEA, INDC(NDS)-0833, 2021)."], "caution": "Some of these results are doubtful; see the notes after them.", "values": {"sites": {"La": {"Vzz_1e21_V_per_m2": 6.33, "asymmetry": 0.0, "Vzz_axis": "along c", "isotope": "139La", "quadrupole_coupling_size_MHz": 31.5, "highest_NQR_line_MHz": 6.76}, "C": {"Vzz_1e21_V_per_m2": 0.31, "asymmetry": 0.0}, "F": {"Vzz_1e21_V_per_m2": -0.36, "asymmetry": 0.0}}}, "structure": {"cell": {"a": 3.806, "c": 18.754}, "sites": [["La", "6c", 0, 0, 0.2568], ["C", "3a", 0, 0, 0], ["F", "3b", 0, 0, 0.5]], "relaxed_in": "r²SCAN", "starting_structure": "a calculated one, made by putting other elements into a structure from the Materials Project or the Crystallography Open Database and relaxing it with the learned potential PET-OMat"}, "ground_state": {"method": "r²SCAN", "program": "dft", "energy_above_hull_meV_per_atom": 4, "magnetic_order": "none"}, "notes_on_the_results": {"notes": ["At C and F, a coarser mesh of k-points may change the gradient by up to a quarter, or by 0.04 × 10²¹ V/m² where it is small."]}, "run_times": {"this_property": ["r²SCAN single point with electric field gradients (4 atoms, 13,500 k-points): 15 s on 16 vCPUs (AMD EPYC).", "r²SCAN single point with electric field gradients (4 atoms, 5,324 k-points): 17 s on 4 vCPUs (AMD EPYC).", "Together these used 5.1 vCPU-minutes."]}}